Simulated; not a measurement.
{"formula": "LiSrNiF6", "space_group": "P-31c", "property": "altermagnetism and spin splitting", "method": {"name": "r²SCAN+U (U = 2.4 eV on Ni)", "program": "dft", "known_error": "Its classing of a given order agreed with a second analysis for all 137 antiferromagnets in our tests, so it is as sure as the calculated order and structure."}, "notes": ["These values belong to the calculated collinear order, which may well not be the real one, and another order would have others.", "The remaining notes are on the crystal's structure and ground state.", "In our tests on five chlorides and bromides, the gap in r²SCAN with a U was up to 1.5 eV too narrow. We have tested no fluoride, whose gap may be several eV too narrow.", "r²SCAN+U can choose the wrong magnetic order, or give one to a crystal that really has none."], "caution": "The crystal's structure or ground state is in some doubt; see the notes after the results.", "structure": {"cell": {"a": 5.15, "c": 10.383}, "sites": [["Li", "2c", "1/3", "2/3", 0.25], ["Sr", "2b", 0, 0, 0], ["Ni", "2d", "2/3", "1/3", 0.25], ["F", "12i", 0.0171, 0.3755, 0.6466]], "relaxed_in": "r²SCAN+U (U = 2.4 eV on Ni)", "starting_structure": "a calculated one from the Materials Project"}, "values": {"is_altermagnet": false, "largest_spin_moment_within_a_sphere_μB": 2.24}, "ground_state": {"method": "r²SCAN+U", "program": "dft", "energy_above_hull_meV_per_atom": 27, "magnetic_order": "antiferromagnetic", "kind_of_order_is_decided_in_this_method": false}, "notes_on_the_results": {"notes": ["In the calculated order, spins are parallel out to 5.15 Å, and opposed in all of the Ni–Ni pairs at 5.98 Å and in all at 7.89 Å. The real crystal's pattern can be another.", "It isn't an altermagnet, since an inversion takes one spin's atoms to the other's, which makes the two spins' bands the same at every k-point. None of the orders that were searched is one.", "The remaining notes are on the crystal's structure and ground state.", "Another structure of this formula, one from the Materials Project in space group Cc, which starts out like the crystal and relaxes to a lower minimum that is 2% smaller in volume, lies 12 meV per atom below the crystal.", "The magnetic order is undecided, since the lowest states are too close to rank with confidence.", "The gap depends on the order: in r²SCAN+U and on the same k-points, another state, with a net moment of 3.0 μB per formula unit, has a gap that is 0.07 eV narrower."]}}